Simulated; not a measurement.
{"material": "monolayer MoSSe (S side down) on Ir(111)", "family": "contacts to monolayer semiconductors", "design": {"channel": "S-down-MoSSe", "contact": "Ir", "face": null}, "system": "monolayer MoSSe (S side down) on Ir(111)", "channel": "MoSSe (S side down)", "contact": "Ir", "contact_structure": "fcc", "contact_face": "(111)", "method": "One unstrained sheet on a slab of the contact, relaxed in r²SCAN+rVV10 by our DFT code, with 0.1 eV of Gaussian smearing, from a structure that the learned potential PET-MAD had chosen and relaxed. The free sheet's HSE06 band edges, with spin–orbit shifts from r²SCAN in VASP, are placed by the electrostatic potential at the sheet's innermost atoms. The values are the cells' weighted mean.", "check_against_measurements": {"summary": "Against published spectra of 18 monolayers on clean conductors (such as those of Bruix et al.), hole barriers were 0.20 eV off (root mean square, and 0.64 at worst), and the change from one channel to another 0.13 eV off, while three monolayer transistors' electron barriers (Xing et al. and Liu et al.) were 0.16 to 0.63 eV under the calculated ones. The change from one contact to another is much less sure: in those spectra it was 0.23 eV off, no better than predicting no change (0.20), and in devices, mostly of thicker flakes that were calculated as one sheet, it was 0.34 eV off against 0.42, a gain that rests on one laboratory's series, with only 5 of 14 large calculated changes measured at half their size or more. One more measured contact gave no result, as its relaxation didn't settle. A later comparison, with one spectrum each of MoSSe, WSSe, PtTe₂, phosphorene, arsenene and PbI₂ (such as that of Sakano et al.), was worse: their hole barriers were 0.38 eV off (0.73 for phosphorene), and a change of channel 0.41 eV, against 0.73 for predicting none. Beyond those, only the dichalcogenides of Mo and W, PtSe₂, InSe and GaSe were compared. The other properties, the metallic compounds and most of the other contacts weren't.", "properties": {"electron barrier": {"bar": "missed, with an error of 0.23 eV in a change of contact in spectra, against 0.20 for predicting no change, though it met the bar in devices and, over all the spectra, for a change of channel", "least_change_taken_as_resolved": "0.45 eV"}, "hole barrier": {"bar": "missed, with an error of 0.23 eV in a change of contact in spectra, against 0.20 for predicting no change, though it met the bar in devices and, over all the spectra, for a change of channel", "least_change_taken_as_resolved": "0.45 eV"}}, "failed": {"a barrier's change between two contacts, against spectra": "an error in a change of 0.23 eV, against a bar of 0.40 and 0.20 for predicting no change, though it beat that against devices"}}, "limits": "This is an ideal, clean and static contact to an undoped sheet, unlike a metal that is evaporated straight onto one. The free sheet's edges are moved rigidly, which leaves out the contact's screening of the gap and the mixing of their states. Barriers read from transistors can be far lower. Only pure Fe, Co and Ni have spin, and no charge density wave is looked for, though a contact's free top layer can relax into one. The sheet can shift one thin slab's work function by up to about 0.3 eV.", "notes": ["its edges are moved with the potential at its middle, so once carriers enter a band that lies on one side, the barriers can be off by about 0.3 eV"], "caution": "Some of these results are doubtful; see the notes after them.", "definitions": "The electron barrier is the sheet's conduction edge less the Fermi level, and the hole barrier the Fermi level less its valence edge. The spacing is between the two facing planes of atoms. The work of separation parts the two without letting either relax.", "free_sheet": {"structure": "Janus 2H", "lattice_A": [3.237, 3.237], "ionisation_energy_eV": 6.376, "electron_affinity_eV": 4.429}, "values": {"electron_barrier_eV": 0.726, "hole_barrier_eV": 1.222, "work_function_of_slab_underside_eV": 5.634, "vacuum_level_change_on_adding_sheet_eV": -1.268, "rigid_work_of_separation_J_per_m2": 1.359, "spacing_between_outer_planes_A": 2.315}, "cells": [{"contact_thickness": "4 planes", "contact_strains": [-0.0065, -0.0065], "area_A2": 81.65, "weight": 0.5, "values": {"electron_barrier_eV": 0.731, "hole_barrier_eV": 1.216, "work_function_of_slab_underside_eV": 5.608, "vacuum_level_change_on_adding_sheet_eV": -1.233, "rigid_work_of_separation_J_per_m2": 1.308, "spacing_between_outer_planes_A": 2.324}, "largest_force_eV_per_A": 0.012, "structure_from_learned_potential": {"cell_A": [[9.71, 0.0, 0.0], [-4.855, 8.409, 0.0], [0.0, 0.0, 26.264]], "symbols": ["Mo", "S", "Se", "Mo", "S", "Se", "Mo", "S", "Se", "Mo", "S", "Se", "Mo", "S", "Se", "Mo", "S", "Se", "Mo", "S", "Se", "Mo", "S", "Se", "Mo", "S", "Se", "Ir", "Ir", "Ir", "Ir", "Ir", "Ir", "Ir", "Ir", "Ir", "Ir", "Ir", "Ir", "Ir", "Ir", "Ir", "Ir", "Ir", "Ir", "Ir", "Ir", "Ir", "Ir", "Ir", "Ir", "Ir", "Ir", "Ir", "Ir", "Ir", "Ir", "Ir", "Ir", "Ir", "Ir", "Ir", "Ir", "Ir", "Ir", "Ir", "Ir", "Ir", "Ir", "Ir", "Ir", "Ir", "Ir", "Ir", "Ir", "Ir", "Ir", "Ir", "Ir"], "positions_A": [[5.354, 8.281, 17.493], [5.405, 10.249, 15.974], [5.389, 10.14, 19.208], [3.773, 11.094, 17.549], [3.729, 12.941, 16.007], [3.727, 12.941, 19.264], [2.103, 13.824, 17.548], [2.057, 15.64, 15.976], [2.068, 15.731, 19.208], [8.53, 8.257, 17.526], [8.583, 10.137, 15.987], [8.582, 10.137, 19.201], [6.98, 11.122, 17.525], [6.901, 13.041, 15.977], [6.975, 12.982, 19.206], [5.302, 13.905, 17.55], [5.222, 15.739, 15.974], [5.322, 15.779, 19.208], [11.805, 8.269, 17.493], [11.937, 10.144, 15.976], [11.849, 10.108, 19.207], [10.235, 11.032, 17.525], [10.268, 12.835, 15.974], [10.182, 12.901, 19.207], [8.589, 13.863, 17.492], [8.584, 15.745, 15.984], [8.584, 15.743, 19.163], [-0.026, 0.0, 13.516], [2.624, 0.657, 13.528], [0.712, 2.531, 13.675], [-1.122, 4.532, 13.724], [-2.964, 6.542, 13.681], [5.218, 1.304, 13.528], [3.36, 3.225, 13.528], [1.542, 5.12, 13.682], [-0.306, 7.12, 13.674], [7.768, 1.932, 13.682], [5.941, 3.944, 13.677], [4.116, 5.849, 13.516], [2.257, 7.747, 13.516], [3.735, 7.331, 11.376], [-3.361, 7.978, 11.376], [-0.374, 1.509, 11.376], [7.469, 3.45, 11.376], [5.602, 5.39, 11.376], [4.108, 0.216, 11.376], [2.241, 2.156, 11.376], [0.374, 4.097, 11.376], [-1.494, 6.037, 11.376], [6.722, 0.862, 11.376], [4.855, 2.803, 11.376], [2.988, 4.744, 11.376], [1.12, 6.684, 11.376], [2.614, 6.253, 9.185], [5.228, 6.9, 9.185], [8.216, 0.431, 9.185], [6.349, 2.372, 9.185], [4.482, 4.312, 9.185], [-1.867, 7.547, 9.185], [1.12, 1.078, 9.185], [-0.747, 3.019, 9.185], [-2.614, 4.959, 9.185], [0.747, 8.194, 9.185], [3.735, 1.725, 9.185], [1.867, 3.666, 9.185], [0.0, 5.606, 9.185], [1.494, 5.175, 7.0], [4.108, 5.822, 7.0], [2.241, 7.762, 7.0], [5.228, 1.294, 7.0], [3.361, 3.234, 7.0], [-2.988, 6.468, 7.0], [-4.855, 8.409, 7.0], [7.843, 1.941, 7.0], [5.975, 3.881, 7.0], [-0.374, 7.115, 7.0], [2.614, 0.647, 7.0], [0.747, 2.587, 7.0], [-1.12, 4.528, 7.0]]}, "structure_after_dft": {"cell_A": [[9.71, 0.0, 0.0], [-4.855, 8.409, 0.0], [0.0, 0.0, 26.264]], "symbols": ["Mo", "S", "Se", "Mo", "S", "Se", "Mo", "S", "Se", "Mo", "S", "Se", "Mo", "S", "Se", "Mo", "S", "Se", "Mo", "S", "Se", "Mo", "S", "Se", "Mo", "S", "Se", "Ir", "Ir", "Ir", "Ir", "Ir", "Ir", "Ir", "Ir", "Ir", "Ir", "Ir", "Ir", "Ir", "Ir", "Ir", "Ir", "Ir", "Ir", "Ir", "Ir", "Ir", "Ir", "Ir", "Ir", "Ir", "Ir", "Ir", "Ir", "Ir", "Ir", "Ir", "Ir", "Ir", "Ir", "Ir", "Ir", "Ir", "Ir", "Ir", "Ir", "Ir", "Ir", "Ir", "Ir", "Ir", "Ir", "Ir", "Ir", "Ir", "Ir", "Ir", "Ir"], "positions_A": [[5.35, 8.279, 17.436], [5.412, 10.278, 15.947], [5.406, 10.135, 19.172], [3.778, 11.098, 17.535], [3.734, 12.941, 15.997], [3.734, 12.942, 19.254], [2.116, 13.826, 17.534], [2.059, 15.626, 15.947], [2.063, 15.743, 19.178], [8.526, 8.271, 17.492], [8.59, 10.14, 15.906], [8.59, 10.139, 19.183], [7.004, 11.129, 17.493], [6.896, 13.051, 15.948], [6.996, 12.99, 19.178], [5.309, 13.901, 17.535], [5.202, 15.726, 15.946], [5.329, 15.793, 19.172], [11.82, 8.264, 17.437], [11.958, 10.148, 15.947], [11.854, 10.094, 19.178], [10.239, 11.018, 17.492], [10.299, 12.821, 15.946], [10.178, 12.898, 19.172], [8.598, 13.875, 17.436], [8.589, 15.746, 15.857], [8.59, 15.745, 19.114], [-0.027, -0.009, 13.54], [2.635, 0.661, 13.542], [0.716, 2.522, 13.671], [-1.12, 4.529, 13.726], [-2.961, 6.542, 13.666], [5.206, 1.304, 13.542], [3.364, 3.208, 13.543], [1.544, 5.115, 13.668], [-0.302, 7.122, 13.67], [7.766, 1.928, 13.667], [5.934, 3.94, 13.669], [4.114, 5.849, 13.54], [2.262, 7.743, 13.54], [3.735, 7.331, 11.398], [-3.361, 7.978, 11.398], [-0.374, 1.509, 11.398], [7.469, 3.45, 11.398], [5.602, 5.39, 11.398], [4.108, 0.216, 11.398], [2.241, 2.156, 11.398], [0.374, 4.097, 11.398], [-1.494, 6.037, 11.398], [6.722, 0.862, 11.398], [4.855, 2.803, 11.398], [2.988, 4.744, 11.398], [1.12, 6.684, 11.398], [2.614, 6.253, 9.208], [5.228, 6.9, 9.208], [8.216, 0.431, 9.208], [6.349, 2.372, 9.208], [4.482, 4.312, 9.208], [-1.867, 7.547, 9.208], [1.12, 1.078, 9.208], [-0.747, 3.019, 9.208], [-2.614, 4.959, 9.208], [0.747, 8.194, 9.208], [3.735, 1.725, 9.208], [1.867, 3.666, 9.208], [0.0, 5.606, 9.208], [1.494, 5.175, 7.027], [4.108, 5.822, 7.027], [2.241, 7.762, 7.027], [5.228, 1.294, 7.027], [3.361, 3.234, 7.027], [-2.988, 6.468, 7.027], [-4.855, 8.409, 7.027], [7.843, 1.941, 7.027], [5.975, 3.881, 7.027], [-0.374, 7.115, 7.027], [2.614, 0.647, 7.027], [0.747, 2.587, 7.027], [-1.12, 4.528, 7.027]]}}, {"contact_thickness": "5 planes", "contact_strains": [-0.0065, -0.0065], "area_A2": 81.65, "weight": 0.5, "values": {"electron_barrier_eV": 0.72, "hole_barrier_eV": 1.227, "work_function_of_slab_underside_eV": 5.659, "vacuum_level_change_on_adding_sheet_eV": -1.304, "rigid_work_of_separation_J_per_m2": 1.41, "spacing_between_outer_planes_A": 2.306}, "largest_force_eV_per_A": 0.019, "structure_from_learned_potential": {"cell_A": [[9.71, 0.0, 0.0], [-4.855, 8.409, 0.0], [0.0, 0.0, 28.501]], "symbols": ["Mo", "S", "Se", "Mo", "S", "Se", "Mo", "S", "Se", "Mo", "S", "Se", "Mo", "S", "Se", "Mo", "S", "Se", "Mo", "S", "Se", "Mo", "S", "Se", "Mo", "S", "Se", "Ir", "Ir", "Ir", "Ir", "Ir", "Ir", "Ir", "Ir", "Ir", "Ir", "Ir", "Ir", "Ir", "Ir", "Ir", "Ir", "Ir", "Ir", "Ir", "Ir", "Ir", "Ir", "Ir", "Ir", "Ir", "Ir", "Ir", "Ir", "Ir", "Ir", "Ir", "Ir", "Ir", "Ir", "Ir", "Ir", "Ir", "Ir", "Ir", "Ir", "Ir", "Ir", "Ir", "Ir", "Ir", "Ir", "Ir", "Ir", "Ir", "Ir", "Ir", "Ir", "Ir", "Ir", "Ir", "Ir", "Ir", "Ir", "Ir", "Ir", "Ir", "Ir", "Ir", "Ir", "Ir"], "positions_A": [[3.858, 3.109, 19.726], [3.912, 5.079, 18.209], [3.896, 4.968, 21.442], [2.279, 5.922, 19.785], [2.234, 7.768, 18.244], [2.232, 7.768, 21.501], [0.609, 8.651, 19.784], [0.561, 10.465, 18.21], [0.573, 10.56, 21.441], [7.034, 3.086, 19.76], [7.088, 4.967, 18.218], [7.088, 4.965, 21.435], [5.487, 5.951, 19.759], [5.404, 7.87, 18.212], [5.481, 7.811, 21.442], [3.806, 8.732, 19.786], [3.724, 10.566, 18.209], [3.826, 10.608, 21.442], [10.31, 3.097, 19.727], [10.444, 4.972, 18.211], [10.354, 4.934, 21.441], [8.74, 5.86, 19.758], [8.775, 7.662, 18.208], [8.686, 7.729, 21.442], [7.094, 8.692, 19.726], [7.088, 10.573, 18.214], [7.088, 10.572, 21.396], [0.049, -0.056, 15.925], [2.623, 0.673, 15.755], [0.764, 2.572, 15.755], [-1.13, 4.537, 15.766], [-2.988, 6.459, 15.766], [5.254, 1.368, 15.922], [3.336, 3.234, 15.754], [1.418, 5.166, 15.924], [-0.408, 7.179, 15.917], [7.912, 1.944, 15.916], [5.986, 3.891, 15.766], [4.073, 5.764, 15.918], [2.24, 7.766, 15.966], [3.735, 7.331, 13.627], [-3.361, 7.978, 13.627], [-0.374, 1.509, 13.627], [7.469, 3.45, 13.627], [5.602, 5.39, 13.627], [4.108, 0.216, 13.627], [2.241, 2.156, 13.627], [0.374, 4.097, 13.627], [-1.494, 6.037, 13.627], [6.722, 0.862, 13.627], [4.855, 2.803, 13.627], [2.988, 4.744, 13.627], [1.12, 6.684, 13.627], [2.614, 6.253, 11.399], [5.228, 6.9, 11.399], [8.216, 0.431, 11.399], [6.349, 2.372, 11.399], [4.482, 4.312, 11.399], [-1.867, 7.547, 11.399], [1.12, 1.078, 11.399], [-0.747, 3.019, 11.399], [-2.614, 4.959, 11.399], [0.747, 8.194, 11.399], [3.735, 1.725, 11.399], [1.867, 3.666, 11.399], [0.0, 5.606, 11.399], [1.494, 5.175, 9.177], [4.108, 5.822, 9.177], [2.241, 7.762, 9.177], [5.228, 1.294, 9.177], [3.361, 3.234, 9.177], [-2.988, 6.468, 9.177], [-4.855, 8.409, 9.177], [7.843, 1.941, 9.177], [5.975, 3.881, 9.177], [-0.374, 7.115, 9.177], [2.614, 0.647, 9.177], [0.747, 2.587, 9.177], [-1.12, 4.528, 9.177], [0.374, 4.097, 7.0], [2.988, 4.744, 7.0], [1.12, 6.684, 7.0], [4.108, 0.216, 7.0], [2.241, 2.156, 7.0], [5.602, 5.39, 7.0], [3.735, 7.331, 7.0], [6.722, 0.862, 7.0], [4.855, 2.803, 7.0], [-1.494, 6.037, 7.0], [-3.361, 7.978, 7.0], [-0.374, 1.509, 7.0], [7.469, 3.45, 7.0]]}, "structure_after_dft": {"cell_A": [[9.71, 0.0, 0.0], [-4.855, 8.409, 0.0], [0.0, 0.0, 28.501]], "symbols": ["Mo", "S", "Se", "Mo", "S", "Se", "Mo", "S", "Se", "Mo", "S", "Se", "Mo", "S", "Se", "Mo", "S", "Se", "Mo", "S", "Se", "Mo", "S", "Se", "Mo", "S", "Se", "Ir", "Ir", "Ir", "Ir", "Ir", "Ir", "Ir", "Ir", "Ir", "Ir", "Ir", "Ir", "Ir", "Ir", "Ir", "Ir", "Ir", "Ir", "Ir", "Ir", "Ir", "Ir", "Ir", "Ir", "Ir", "Ir", "Ir", "Ir", "Ir", "Ir", "Ir", "Ir", "Ir", "Ir", "Ir", "Ir", "Ir", "Ir", "Ir", "Ir", "Ir", "Ir", "Ir", "Ir", "Ir", "Ir", "Ir", "Ir", "Ir", "Ir", "Ir", "Ir", "Ir", "Ir", "Ir", "Ir", "Ir", "Ir", "Ir", "Ir", "Ir", "Ir", "Ir", "Ir", "Ir"], "positions_A": [[3.85, 3.104, 19.659], [3.921, 5.104, 18.171], [3.916, 4.962, 21.394], [2.288, 5.923, 19.759], [2.24, 7.768, 18.228], [2.239, 7.77, 21.477], [0.617, 8.651, 19.758], [0.561, 10.451, 18.17], [0.568, 10.571, 21.397], [7.031, 3.103, 19.71], [7.096, 4.97, 18.101], [7.095, 4.967, 21.4], [5.513, 5.955, 19.711], [5.4, 7.884, 18.172], [5.502, 7.819, 21.397], [3.814, 8.735, 19.759], [3.708, 10.558, 18.17], [3.833, 10.625, 21.394], [10.331, 3.088, 19.66], [10.468, 4.974, 18.172], [10.36, 4.921, 21.398], [8.742, 5.844, 19.711], [8.801, 7.648, 18.169], [8.68, 7.724, 21.394], [7.104, 8.71, 19.659], [7.094, 10.575, 18.057], [7.095, 10.573, 21.34], [0.05, -0.062, 15.906], [2.618, 0.676, 15.777], [0.771, 2.569, 15.778], [-1.144, 4.536, 15.783], [-2.982, 6.442, 15.785], [5.258, 1.368, 15.903], [3.334, 3.223, 15.778], [1.415, 5.164, 15.905], [-0.41, 7.179, 15.901], [7.916, 1.942, 15.902], [5.994, 3.898, 15.783], [4.072, 5.758, 15.903], [2.241, 7.763, 15.962], [3.735, 7.331, 13.639], [-3.361, 7.978, 13.639], [-0.374, 1.509, 13.639], [7.469, 3.45, 13.639], [5.602, 5.39, 13.639], [4.108, 0.216, 13.639], [2.241, 2.156, 13.639], [0.374, 4.097, 13.639], [-1.494, 6.037, 13.639], [6.722, 0.862, 13.639], [4.855, 2.803, 13.639], [2.988, 4.744, 13.639], [1.12, 6.684, 13.639], [2.614, 6.253, 11.427], [5.228, 6.9, 11.427], [8.216, 0.431, 11.427], [6.349, 2.372, 11.427], [4.482, 4.312, 11.427], [-1.867, 7.547, 11.427], [1.12, 1.078, 11.427], [-0.747, 3.019, 11.427], [-2.614, 4.959, 11.427], [0.747, 8.194, 11.427], [3.735, 1.725, 11.427], [1.867, 3.666, 11.427], [0.0, 5.606, 11.427], [1.494, 5.175, 9.21], [4.108, 5.822, 9.21], [2.241, 7.762, 9.21], [5.228, 1.294, 9.21], [3.361, 3.234, 9.21], [-2.988, 6.468, 9.21], [-4.855, 8.409, 9.21], [7.843, 1.941, 9.21], [5.975, 3.881, 9.21], [-0.374, 7.115, 9.21], [2.614, 0.647, 9.21], [0.747, 2.587, 9.21], [-1.12, 4.528, 9.21], [0.374, 4.097, 7.036], [2.988, 4.744, 7.036], [1.12, 6.684, 7.036], [4.108, 0.216, 7.036], [2.241, 2.156, 7.036], [5.602, 5.39, 7.036], [3.735, 7.331, 7.036], [6.722, 0.862, 7.036], [4.855, 2.803, 7.036], [-1.494, 6.037, 7.036], [-3.361, 7.978, 7.036], [-0.374, 1.509, 7.036], [7.469, 3.45, 7.036]]}}], "notes_on_the_results": {"notes": ["the sheet is polar, so its ionisation energy and affinity are those of the side that faces the contact; on the free sheet's far side the vacuum level differs from that side's by −0.74 eV, in r²SCAN", "the sheet is chemically bound, by over 1 J/m², so mixed states may lie in its gap, and the barriers only say where the free sheet's edges would lie"]}, "run_times": ["starting structure from the learned potential PET-MAD, 2 runs (79 to 92 atoms): 59 to 63 s each on 16 vCPUs (AMD EPYC).", "r²SCAN+rVV10 relaxation in our DFT code, 2 runs (79 to 92 atoms): 566 to 1,218 s each on 16 vCPUs (AMD EPYC, Intel Xeon).", "r²SCAN+rVV10 single point in our DFT code, 2 runs (79 to 92 atoms): 213 to 325 s each on 60 vCPUs (Intel Xeon).", "r²SCAN+rVV10 single points on the whole and its two parts in our DFT code, 2 runs (79 to 92 atoms): 159 to 264 s each on 16 vCPUs (AMD EPYC)."]}